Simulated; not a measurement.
{"formula": "NiPo", "space_group": "P6_3/mmc", "property": "band gap", "method": {"name": "HSE06, without phonons or spin–orbit coupling", "program": "dft", "known_error": "In our tests HSE06 closed several narrow gaps, of up to 0.3 eV, and an optical one of 0.75 eV. A zero can also be false where the real crystal has a lower symmetry."}, "notes": ["The calculation keeps the crystal's symmetry, so it could miss a gap that needs orbitals or charges to order, or atoms to pair.", "The remaining notes are on the crystal's structure and ground state.", "Nearly all the compounds of Po from which the hull is built are copies of like elements' compounds, so a missing competing phase is likelier than usual."], "caution": "The crystal's structure or ground state is in some doubt; see the notes after the results.", "structure": {"cell": {"a": 4.171, "c": 5.358}, "sites": [["Ni", "2a", 0, 0, 0], ["Po", "2c", "1/3", "2/3", 0.25]], "relaxed_in": "r²SCAN", "starting_structure": "a calculated one from the Materials Cloud three-dimensional crystals database, as copied in the data set Massive Atomic Diversity"}, "values": {"band_gap_eV": 0.0, "band_gap_with_spin_orbit_eV": null}, "ground_state": {"method": "r²SCAN", "program": "dft", "energy_above_hull_meV_per_atom": 102, "band_gap_eV": 0.0, "band_gap_with_spin_orbit_eV": 0.0, "magnetic_order": "none"}, "notes_on_the_results": {"notes": ["HSE06 with spin–orbit coupling wasn't run, since so plain a metal would have no gap with it either.", "The remaining notes are on the crystal's structure and ground state.", "One compound that might be among its lowest competing phases, Ni₂₃Po₄₂ (structure by analogy, space group P-1, with 65 atoms in its primitive cell), went uncalculated, so the energy above the hull may be too low.", "Another structure of this formula, one built by analogy with a form of NiTe, in space group R-3m, lies 10 meV per atom below the crystal."]}, "run_times": {"this_property": ["HSE06 single point with band energies (4 atoms, 245 k-points, bands at 6 k-points): 88 s on 16 vCPUs (AMD EPYC)."]}}